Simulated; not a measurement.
{"formula": "V4Ni5", "space_group": "I4/mmm", "property": "relaxed structure and formation energy", "method": {"name": "r²SCAN", "program": "dft", "known_error": "On magnetic metals in our tests, it missed measured formation enthalpies by 0.08 eV per atom and volumes by 2% on average. Its competing phases and elements may have used any of our builds. Put on one zero, their energies agreed within 0.13 meV per atom in nine of ten, but about one magnetic run in fifty ended in another state."}, "notes": ["A learned potential took the relaxation's first steps, and DFT finished it. No distortion of lower symmetry was looked for, except any that an order of spins or orbitals brings, so the crystal may be unstable against one.", "The hull is built from a list of measured and predicted phases of these elements, in the same method. Most of those were relaxed by a learned potential and then loosely by DFT, which in a few left the potential's cell as it was.", "In our tests the cohesive energies of 22 transition metals missed by 0.4 eV per atom on average, and a compound carries its elements' errors in proportion.", "The states at the Fermi level are averaged over about 0.1 eV.", "A label such as Ni1 counts that element's sites, in the structure's order.", "The formation energy is relative to bcc V and ferromagnetic fcc Ni.", "Our list of phases has no other structure of this formula, so none was compared.", "r²SCAN can give a metal moments that are too large, or that the real one lacks, and can choose the wrong order."], "values": {"formation_energy_eV_per_atom": -0.126, "energy_above_hull_meV_per_atom": 85, "cohesive_energy_eV_per_atom": 4.79, "band_gap_eV": 0.0, "states_at_fermi_level_per_eV_per_atom": 0.98, "unenhanced_sommerfeld_coefficient_mJ_per_K2_per_mol_of_atoms": 2.31, "density_g_per_cm3": 7.91, "volume_Å3_per_atom": 11.6, "magnetic_order": "antiferromagnetic", "kind_of_order_is_decided_in_this_method": true, "net_moment_μB_per_formula_unit": 0.0, "dimensions_of_bonding": 3, "is_polar": false, "nearest_neighbours_Å": {"Ni–Ni": 2.48, "V–Ni": 2.48}, "neighbours": {"V": "7 Ni (4 at 2.48, 1 at 2.56 and 2 at 2.64 Å) and 5 V (4 at 2.57 and 1 at 2.74 Å) [cuboctahedron]", "Ni1": "8 Ni at 2.48 Å and 4 V at 2.56 Å [cuboctahedron]", "Ni2": "6 V (4 at 2.48 and 2 at 2.64 Å) and 6 Ni (2 at 2.48, 2 at 2.56 and 2 at 2.57 Å) [cuboctahedron]"}, "lowest_mixture_of_other_formulas": [{"formula": "VNi2", "space_group": "Immm", "share_of_atoms": 0.583, "formation_energy_eV_per_atom": -0.226, "structure_is_from": "the Materials Project"}, {"formula": "V3Ni2", "space_group": "P2/m", "share_of_atoms": 0.417, "formation_energy_eV_per_atom": -0.192, "structure_is_from": "the Materials Project"}], "energy_above_that_mixture_meV_per_atom": 85}, "structure": {"cell": {"a": 7.854, "c": 3.386}, "sites": [["V", "8i", 0.3254, 0, 0], ["Ni", "2a", 0, 0, 0], ["Ni", "8h", 0.3365, 0.3365, 0]], "relaxed_in": "r²SCAN", "before_relaxation": {"source": "a calculated one from the Alexandria database", "space_group": "I4/mmm", "cell": {"a": 7.962, "c": 3.368}, "sites": [["V", "8i", 0.3274, 0, 0], ["Ni", "2a", 0, 0, 0], ["Ni", "8h", 0.3359, 0.3359, 0]]}}, "run_times": {"relaxation_and_ground_state": ["The learned potential PET-OMat, first guess at the structure, which DFT may not use (9 atoms): 12 s on 4 vCPUs (AMD EPYC).", "r²SCAN single point, 11 runs (9 atoms): from 5 s (81 k-points, spin-polarised) to 37 s (648 k-points, spin-polarised, light settings) on 4 vCPUs, summing to 3.2 min.", "r²SCAN single point, 12 runs (spin-polarised): from 8 s to 29 s (both of those: 9 atoms, 648 k-points, light settings) on 16 vCPUs, summing to 2.8 min.", "r²SCAN relaxation, 2 runs (9 atoms, 375 k-points, spin-polarised, 7 steps): 56 s to 2.0 min each on 4 vCPUs.", "r²SCAN relaxation, 2 runs (9 atoms, spin-polarised): 14 s (1,029 k-points, 6 steps) and 41 s (375 k-points, 8 steps) on 16 vCPUs (AMD EPYC).", "r²SCAN single point (9 atoms, 648 k-points, spin-polarised, light settings): 64 s on 16 vCPUs (AMD EPYC).", "r²SCAN single point with band energies (9 atoms, 900 k-points, bands at 373 k-points, spin-polarised): 35 s on 16 vCPUs (AMD EPYC).", "Together these used 1.9 vCPU-hours."]}}